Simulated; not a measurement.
{"formula": "PbBi2Te2S2", "space_group": "R-3m", "property": "relaxed structure and formation energy", "method": {"name": "r²SCAN+rVV10", "program": "dft", "known_error": "On layered crystals in our tests, it missed measured formation enthalpies by 0.08 eV per atom and volumes by 1.9% on average. Its competing phases and elements may have used any of our builds. Put on one zero, their energies agreed within 0.13 meV per atom in nine of ten, but about one magnetic run in fifty ended in another state."}, "notes": ["The values with spin–orbit coupling rest on a further run, with no atom moved. All the others leave it out. In our tests on four compounds of Pb, formation energies lay 0.12 eV per atom below measured enthalpies on average without the coupling, and 0.03 below with it.", "The hull is built from a list of measured and predicted phases of these elements, in the same method. Most of those were relaxed by a learned potential and then loosely by DFT, which in a few left the potential's cell as it was.", "Without spin–orbit coupling, which lowers free atoms of Tl, Pb, Bi and Po, the cohesive energy is too high.", "The formation energy is relative to fcc Pb, rhombohedral Bi, trigonal Te and orthorhombic S₈.", "Its two gaps alone don't show whether spin–orbit coupling has inverted the bands.", "Without spin–orbit coupling, the gap in r²SCAN+rVV10 of a compound of Pb, Bi or Po can be far wider than the real one, as it is in PbTe and Bi₂Te₃.", "With spin–orbit coupling a gap in r²SCAN+rVV10 is usually too narrow, unless the bands are inverted, so it needn't be nearer the real one than the gap without."], "caution": "Some of these results are doubtful; see the notes after them.", "values": {"formation_energy_eV_per_atom": -0.435, "energy_above_hull_meV_per_atom": 0, "cohesive_energy_eV_per_atom": 3.2, "band_gap_eV": 0.63, "gap_is_direct": true, "least_direct_gap_eV": 0.63, "density_g_per_cm3": 7.4, "volume_Å3_per_atom": 30.26, "magnetic_order": "none", "formation_energy_with_spin_orbit_eV_per_atom": -0.336, "band_gap_with_spin_orbit_eV": 0.09, "least_direct_gap_with_spin_orbit_eV": 0.09, "dimensions_of_bonding": 2, "is_polar": false, "nearest_neighbours_Å": {"Pb–S": 2.97, "Bi–S": 3.01, "Bi–Te": 3.03}, "neighbours": {"Pb": "6 S at 2.97 Å [PbS₆ octahedron]", "Bi": "3 S at 3.01 Å and 3 Te at 3.03 Å", "Te": "3 Bi at 3.03 Å", "S": "3 Pb at 2.97 Å and 3 Bi at 3.01 Å"}, "lowest_mixture_of_other_formulas": [{"formula": "Pb2Bi2Te2S3", "space_group": "P-3m1", "share_of_atoms": 0.643, "formation_energy_eV_per_atom": -0.487}, {"formula": "Bi2Te2S", "space_group": "R-3m", "share_of_atoms": 0.357, "formation_energy_eV_per_atom": -0.339, "structure_is_from": "the Materials Project"}], "energy_above_that_mixture_meV_per_atom": -1}, "measured": ["Measured on Bi2PbTe2S2 (aleksite, P-3m1): density 7.59 g/cm³ (calculated from X-ray cell).", "Measured on PbBi2Te2S2 (aleksite, trigonal): density 7.8 g/cm³ (calculated from X-ray cell)."], "structure": {"cell": {"a": 4.242, "c": 40.772}, "sites": [["Pb", "3a", 0, 0, 0], ["Bi", "6c", 0, 0, 0.4177], ["Te", "6c", 0, 0, 0.1279], ["S", "6c", 0, 0, 0.2919]], "relaxed_in": "r²SCAN+rVV10", "before_relaxation": {"source": "a calculated one from the Open Quantum Materials Database", "space_group": "R-3m", "cell": {"a": 4.282, "c": 40.359}, "sites": [["Pb", "3a", 0, 0, 0], ["Bi", "6c", 0, 0, 0.4197], ["Te", "6c", 0, 0, 0.1305], ["S", "6c", 0, 0, 0.2907]]}}, "notes_on_the_results": {"notes": ["DFT reaches this structure both by itself and after a learned potential has taken the relaxation's first steps. No distortion of lower symmetry was looked for, except any that an order of spins or orbitals brings, so the crystal may be unstable against one.", "With a gap as narrow as this crystal's, r²SCAN+rVV10 can put the wrong valley lowest, as it does in Ge.", "Through its 6 S, Pb shares edges with 6 Pb and 6 Bi, and corners with 6 Bi. Through its 3 Te and 3 S, Bi shares edges with 3 Pb and 6 Bi, and corners with 3 Pb.", "The strongest bonds, judged by their lengths, form layers, and the shortest contact between those is Te–Te at 4.00 Å.", "The relaxed crystal is itself among the listed phases.", "No moments survive from a start with parallel spins.", "The band gap is direct, at the zone-boundary point k = (0, 0, 1.5). Here k is in the reciprocal axes of the conventional cell."]}, "run_times": {"relaxation_and_ground_state": ["The learned potential PET-MAD, first guess at the structure, which DFT may not use (7 atoms): 13 s on 4 vCPUs (Intel Xeon).", "r²SCAN+rVV10 single point, 3 runs (7 atoms): from 7 s (49 k-points) to 19 s (64 k-points, spin-polarised) on 4 vCPUs (Intel Xeon), summing to 44 s.", "r²SCAN+rVV10 relaxation, 2 runs (7 atoms, 49 k-points): 16 s (5 steps) and 22 s (7 steps) on 4 vCPUs (Intel Xeon).", "r²SCAN+rVV10 relaxation (7 atoms, 196 k-points, 7 steps): 10 s on 16 vCPUs (Intel Xeon).", "r²SCAN+rVV10 single point with band energies, 2 runs (7 atoms, 64 k-points): 9 s (bands at 15 k-points) and 25 s (bands at 42 k-points) on 4 vCPUs (Intel Xeon).", "r²SCAN+rVV10+SOC single point with band energies (7 atoms, 49 k-points, bands at 7 k-points): 16 s on 4 vCPUs (Intel Xeon).", "r²SCAN+rVV10+SOC single point with band energies (7 atoms, 49 k-points, with a search for the band edges over many further k-points): 15 s on 16 vCPUs (Intel Xeon).", "Together these used 16 vCPU-minutes."]}}